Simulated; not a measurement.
{"formula": "Rb4Ac3PuS8", "space_group": "R-3m", "property": "relaxed structure and formation energy", "method": {"name": "r²SCAN+rVV10", "program": "dft", "known_error": "On compounds of Pa to Cm in our tests, with or without rVV10, it missed over 50 measured formation enthalpies by 0.07 to 0.08 eV per atom and 147 volumes by 2.2% on average."}, "notes": ["A learned potential took the relaxation's first steps, and DFT finished it. No distortion of lower symmetry was looked for, except any that an order of spins or orbitals brings, so the crystal may be unstable against one.", "The values with spin–orbit coupling rest on a further run, with no atom moved and the spins started along c. All the others leave it out. With Pa to Cm we haven't tested the coupling's effect on the formation energy against measurement, and it can differ much between functionals and between programs.", "The hull is built from a list of measured and predicted phases of these elements, in the same method. Most of those were relaxed by a learned potential and then loosely by DFT, which in a few left the potential's cell as it was.", "In our tests the cohesive energies of Th to Cm missed by up to 1 eV per atom.", "The density takes Pu's mass number as 244.", "A label such as Rb1 counts that element's sites, in the structure's order.", "The formation energy is relative to bcc Rb, fcc Ac, distorted δ-Pu (not its usual form, antiferromagnetic in r²SCAN+rVV10, unlike the real metal) and orthorhombic S₈.", "Our list of phases has no other structure of this formula, so none was compared.", "A partly filled 5f shell has several states in r²SCAN, and a calculation can end in one that is up to 0.1 eV per atom above the lowest, with another gap and another ranking of the magnetic orders.", "The moments on plutonium are the spins alone, without the orbital moment, which opposes the spin and is usually as large or larger. The real moments on plutonium, and their order, may be quite different, or they may vanish. With five 5f electrons plutonium's real moment is about 1 μB at most, and with six it is zero, so a larger spin here doesn't mean a larger real moment.", "Actinium and plutonium have no stable isotopes, so this crystal is radioactive.", "Whether the band gap is direct is left open, since the calculated cell is nearly 4 copies of a smaller one, whose bands it folds together. r²SCAN puts the filled 5f levels of plutonium too high and the empty ones too low, so the real gap may be much wider than r²SCAN's.", "With spin–orbit coupling a gap in r²SCAN+rVV10 is usually too narrow, so it needn't be nearer the real one than the gap without.", "r²SCAN+rVV10 can choose the wrong magnetic order, or give one to a crystal that really has none."], "caution": "Some of these results are doubtful; see the notes after them.", "values": {"formation_energy_eV_per_atom": -2.116, "energy_above_hull_meV_per_atom": 10, "cohesive_energy_eV_per_atom": 4.81, "band_gap_eV": 0.97, "density_g_per_cm3": 5.02, "volume_Å3_per_atom": 31.49, "magnetic_order": "ferromagnetic", "kind_of_order_is_decided_in_this_method": false, "net_moment_μB_per_formula_unit": 5.0, "formation_energy_with_spin_orbit_eV_per_atom": -2.109, "band_gap_with_spin_orbit_eV": 0.85, "dimensions_of_bonding": 3, "is_polar": false, "nearest_neighbours_Å": {"Pu–S": 2.87, "Ac–S": 2.99, "Rb–S": 3.36}, "neighbours": {"Rb1": "6 S at 3.47 Å [RbS₆ octahedron, angles 82 to 98°]", "Rb2": "6 S at 3.36 Å [RbS₆ octahedron, angles 77 to 103°]", "Ac": "6 S (2 at 2.99 and 4 at 3.00 Å) [AcS₆ octahedron, angles 82 to 98°]", "Pu": "6 S at 2.87 Å [PuS₆ octahedron, angles 86 to 94°]", "S1": "3 Ac at 2.99 Å and 3 Rb at 3.36 Å", "S2": "1 Pu at 2.87 Å, 2 Ac at 3.00 Å and 3 Rb (2 at 3.36 and 1 at 3.47 Å)"}, "lowest_mixture_of_other_formulas": [{"formula": "RbAcS2", "space_group": "R-3m", "share_of_atoms": 0.75, "formation_energy_eV_per_atom": -2.184, "structure_is_by_analogy": true}, {"formula": "RbPuS2", "space_group": "R-3m", "share_of_atoms": 0.25, "formation_energy_eV_per_atom": -1.953, "structure_is_by_analogy": true}], "energy_above_that_mixture_meV_per_atom": 10}, "structure": {"cell": {"a": 8.741, "c": 22.847}, "sites": [["Rb", "3a", 0, 0, 0], ["Rb", "9e", 0.5, 0, 0], ["Ac", "9d", 0.5, 0, 0.5], ["Pu", "3b", 0, 0, 0.5], ["S", "6c", 0, 0, 0.2365], ["S", "18h", 0.1603, 0.8397, 0.5674]], "relaxed_in": "r²SCAN+rVV10", "before_relaxation": {"source": "a calculated one from the Alexandria database", "space_group": "R-3m", "cell": {"a": 8.794, "c": 23.142}, "sites": [["Rb", "3a", 0, 0, 0], ["Rb", "9e", 0.5, 0, 0], ["Ac", "9d", 0.5, 0, 0.5], ["Pu", "3b", 0, 0, 0.5], ["S", "6c", 0, 0, 0.2353], ["S", "18h", 0.16, 0.84, 0.5659]]}}, "notes_on_the_results": {"notes": ["Through its 6 S, Ac shares edges with 4 Ac and 2 Pu. Through its 6 S, Pu shares edges with 6 Ac. That count leaves out Rb.", "The magnetic order is undecided, since the lowest states are too close to rank with confidence."]}, "run_times": {"relaxation_and_ground_state": ["The learned potential PET-OMat, first guess at the structure, which DFT may not use (16 atoms): 10 s on 4 vCPUs (AMD EPYC).", "r²SCAN+rVV10 single point (16 atoms, 25 k-points, spin-polarised): 2.9 min on 4 vCPUs (Intel Xeon).", "r²SCAN+rVV10 single point, 17 runs (spin-polarised): from 13 s (16 atoms, 50 k-points, light settings) to 3.2 min (32 atoms, 64 k-points, light settings) on 16 vCPUs, summing to 25 min.", "r²SCAN+rVV10 single point (32 atoms, 48 k-points, spin-polarised): 20 min on 32 vCPUs (Intel Xeon).", "r²SCAN+rVV10 relaxation, 3 runs (spin-polarised): from 6.3 min (16 atoms, 108 k-points, 6 steps) to 11 min (16 atoms, 48 k-points, 10 steps) on 16 vCPUs (Intel Xeon), summing to 24 min.", "r²SCAN+rVV10 single point, with its SCF unconverged (32 atoms, 48 k-points, spin-polarised): 4.7 min on 16 vCPUs (AMD EPYC).", "r²SCAN+rVV10 single point with band energies, 3 runs (16 atoms, spin-polarised): from 83 s (3×3×3 k-mesh, bands at 16 k-points) to 3.3 min (72 k-points, bands at 14 k-points) on 16 vCPUs (Intel Xeon), summing to 6.5 min.", "r²SCAN+rVV10+SOC single point with band energies, 2 runs (16 atoms, 3×3×3 k-mesh): 9.2 min (bands at 16 k-points) and 11 min (with a search for the band edges over many further k-points) on 16 vCPUs.", "Together these used 33 vCPU-hours."]}}